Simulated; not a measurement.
{"material": "amorphous Si₂₁Sb₁₅Te₆₄", "nominal_atomic_percent": {"Sb": 15.0, "Si": 21.0, "Te": 64.0}, "how_its_cells_were_made": "A learned potential (a NEP) cooled 6 melts of about 100 atoms (starting temperature 1200 K) at 0.7 K/ps, under 0.3 GPa, and another, PET-MAD, annealed them. VASP, in r²SCAN+rVV10 without spin, then relaxed each glass's atoms and volume at 0 K. The melts were cooled under a load, which was chosen to bring six trial glasses near their measured densities. So fast a quench leaves more disorder than a real glass has, and the composition may really crystallise or unmix.", "cell": "Number 1 of 6. One cell's values scatter about the glass's.", "atoms_in_the_cell": {"Sb": 16, "Si": 22, "Te": 67}, "structure": {"method": "A learned potential's quench, last relaxed in r²SCAN+rVV10 by our DFT code.", "cubic_cell_side_angstrom": 15.53, "positions_angstrom": {"Sb": [[2.83, 13.3, 0.87], [1.92, 9.48, 15.49], [12.25, 13.02, 8.57], [0.46, 15.42, 15.29], [5.86, 6.75, 1.52], [7.6, 3.1, 6.94], [12.6, 0.56, 13.53], [13.58, 3.37, 0.99], [13.21, 3.22, 5.06], [1.11, 3.56, 6.49], [5.03, 12.52, 9.99], [1.91, 5.89, 13.0], [2.48, 11.83, 12.07], [9.51, 1.96, 12.77], [7.72, 8.52, 11.48], [14.84, 9.19, 11.67]], "Si": [[1.58, 14.35, 8.58], [0.29, 1.04, 6.34], [12.76, 7.71, 0.9], [14.59, 5.98, 10.28], [7.52, 4.25, 10.46], [11.24, 4.54, 8.12], [8.6, 10.93, 5.94], [3.14, 10.5, 6.36], [10.87, 8.47, 7.18], [10.42, 11.31, 9.45], [9.57, 7.56, 1.32], [8.39, 11.47, 8.25], [2.19, 8.14, 3.91], [8.82, 13.05, 2.77], [4.1, 1.27, 6.58], [0.18, 10.33, 1.74], [10.01, 12.05, 11.62], [5.65, 0.51, 1.09], [3.4, 2.32, 15.27], [7.95, 15.52, 0.92], [9.12, 14.12, 10.95], [10.66, 11.77, 5.31]], "Te": [[0.81, 11.97, 14.29], [8.3, 4.86, 4.02], [3.75, 10.07, 3.96], [14.63, 6.06, 0.87], [2.2, 9.0, 11.63], [6.43, 0.69, 5.83], [11.48, 3.51, 2.91], [8.66, 8.4, 5.93], [12.46, 10.29, 6.34], [3.65, 2.25, 8.86], [7.61, 15.35, 12.52], [14.54, 8.17, 9.03], [10.99, 11.79, 2.82], [13.67, 9.99, 0.21], [3.3, 15.08, 10.25], [8.03, 13.06, 0.36], [7.49, 1.95, 9.51], [14.17, 0.57, 4.52], [1.35, 2.21, 1.19], [4.74, 6.12, 13.42], [11.41, 7.72, 3.03], [12.11, 12.53, 12.96], [9.72, 1.53, 15.53], [7.59, 9.07, 1.61], [5.15, 12.26, 12.9], [3.8, 8.39, 7.59], [9.05, 0.01, 3.21], [7.79, 4.19, 12.94], [8.63, 5.2, 1.29], [14.04, 6.52, 12.65], [2.32, 14.88, 6.12], [1.21, 11.87, 8.97], [3.32, 2.93, 4.88], [2.99, 3.21, 12.99], [13.32, 15.38, 0.64], [7.04, 12.13, 4.38], [9.12, 5.65, 9.0], [4.84, 4.58, 7.46], [1.5, 5.21, 10.26], [15.29, 8.88, 3.75], [10.92, 7.53, 14.69], [12.38, 3.46, 13.98], [12.19, 6.39, 6.61], [0.61, 12.67, 2.6], [5.47, 8.79, 13.21], [5.42, 5.61, 10.03], [4.62, 14.58, 2.85], [15.04, 0.23, 8.65], [0.64, 10.99, 6.4], [14.03, 12.34, 10.92], [7.47, 13.78, 8.91], [10.36, 14.0, 6.36], [13.3, 3.88, 9.48], [5.28, 3.02, 1.3], [8.61, 10.62, 13.12], [4.6, 12.44, 6.86], [6.58, 9.91, 9.21], [5.85, 6.24, 4.27], [11.11, 15.31, 9.99], [10.65, 2.45, 6.87], [1.92, 6.96, 6.16], [4.27, 10.84, 0.6], [4.4, 0.12, 14.43], [15.29, 0.62, 12.66], [10.75, 8.84, 9.73], [2.86, 6.91, 1.8], [0.01, 4.65, 4.1]]}}, "density": {"method": "The volume that VASP's r²SCAN+rVV10 gave after the learned potential's quench.", "known_error": "It was about 4% under the measured density in 32 chalcogenide glasses and films.", "g_per_cm3": 4.93}, "thermal_conductivity": {"method": "Calculated by the harmonic theory of Allen and Feldman, in r²SCAN+rVV10 without spin, by our plane-wave PAW DFT code. That relaxed the cell's atoms again at its volume, to 0.003 eV/Å, and found its force constants by perturbation theory, at 300 eV and Γ. They were interpolated to 4×4×4 wavevectors, with the long-ranged forces of the Born charges. A mode's diffusivity sums its couplings to the others by the heat flux, and we gave that sum's delta function a Gaussian's standard deviation of 0.29 meV, which is four spacings of the lower half of the modes. The modes have Bose–Einstein statistics, and the structure is frozen at every temperature. Anharmonicity, the long free paths of sound waves, any electrons' heat and a film's interfaces are left out.", "known_error": "It usually reads low, and it failed its check on changes. For about 35 chalcogenide glasses and films at room temperature, it gave a median of about 0.75 of the measured value, and 0.6 to 1.15 for eight in ten. Most bulk selenides read about 0.7, as did Ge₂Sb₂Te₅, the best-measured film, while one laboratory's films and two Te-rich glasses mostly read high. It followed the changes among bulk Ge–Ga–Se glasses, but among like tellurides it did worse than assuming none. Other temperatures are unchecked, and many such glasses soften or crystallise below 600 K.", "at_300_k_w_per_m_k": 0.112, "along_x_y_and_z_at_300_k_w_per_m_k": [0.123, 0.113, 0.101], "by_temperature_w_per_m_k": {"100 K": 0.105, "150 K": 0.109, "200 K": 0.111, "250 K": 0.111, "300 K": 0.112, "400 K": 0.113, "500 K": 0.113, "600 K": 0.113}}, "dielectric_response": {"method": "Perturbation theory in r²SCAN+rVV10 by our DFT code, on one shifted k-point, with the ions' part from the harmonic modes at Γ. One soft mode can dominate that part in a cell.", "known_error": "These weren't checked against measurements, and defect levels in a quenched cell's gap can inflate them. In 99 chalcogenide cells the electronic constant was a median 6% above that of a method in VASP, and the static one 9%. In this cell, the program warned that the k-points may be too few for this response.", "electronic_dielectric_constant": 11.8, "static_dielectric_constant": 20.7, "mean_born_charges_e": {"Sb": 2.8, "Si": 1.69, "Te": -1.22}}, "run_times": ["r²SCAN+rVV10 relaxation, perturbation theory with a field and Allen–Feldman sums in our DFT code (105 atoms): 3,357 s on 16 vCPUs (AMD EPYC)."]}